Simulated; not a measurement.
{"formula": "Nb3Co4B7", "space_group": "Cmcm", "property": "magnetic ground state among collinear orders", "method": {"name": "r²SCAN", "program": "dft", "known_error": "On metals of V to Ni other than oxides and halides in our tests, it told rightly whether a magnet has a net moment or is an antiferromagnet in 82 of 96, made strong magnets' net moments 14% too large on average, and gave moments to 13 of 22 that have no magnetic order. Its competing phases and elements may have used one too. Put on one zero, their energies agreed within 0.13 meV per atom in nine of ten, but about one magnetic run in fifty ended in another state."}, "notes": ["The moments are spins alone, and a site's is that within a sphere whose radius is about 0.4 of its atom's shortest bond.", "A label such as Nb1 counts that element's sites, in the structure's order.", "Moments that are too large can reverse the polarisation's sign, as they do in iron.", "r²SCAN puts the magnetic metals Cr, Fe and Co too low in energy beside many of their compounds, so one that has been made can seem unstable, most of all where that element is among its competing phases.", "In our tests r²SCAN made most magnetic metals' net moments too large, a few by over half. A weak moment can be several times too large, and even a large one may not be real."], "caution": "Some of these results are doubtful; see the notes after them.", "values": {"magnetic_order": "ferromagnetic", "kind_of_order_is_decided_in_this_method": false, "net_moment_μB_per_formula_unit": 1.31, "magnetisation_T": 0.12, "site_moments_μB": {"Nb1": 0.05, "Co2": 0.45, "Co3": 0.43}, "spin_polarisation_at_fermi_level_percent": -6, "list_of_orders": [{"order": "parallel spins", "energy_meV_per_magnetic_atom": 0}, {"order": "spins opposed in none of the Co3–Co3 pairs at 2.45 Å, all of the Co2–Co3 pairs at 6.85 Å and all of the Co3–Co3 pairs at 7.28 Å", "energy_meV_per_magnetic_atom": 0.0}, {"order": "spins opposed in all of the Co3–Co3 pairs at 2.45 Å and all at 7.28 Å (0.5 μB on only 2/3 of the Co)", "energy_meV_per_magnetic_atom": 3.9}]}, "structure": {"cell": {"a": 3.181, "b": 18.29, "c": 8.842}, "sites": [["Nb", "4c", 0, 0.1985, 0.25], ["Nb", "8f", 0, 0.0808, 0.555], ["Co", "4c", 0, 0.0419, 0.25], ["Co", "4c", 0, 0.3438, 0.25], ["Co", "8f", 0, 0.301, 0.5058], ["B", "4c", 0, 0.4549, 0.25], ["B", "8f", 0, 0.2101, 0.6449], ["B", "8f", 0, 0.3901, 0.6477], ["B", "8f", 0, 0.4845, 0.5933]], "relaxed_in": "r²SCAN", "starting_structure": "a measured one from the Crystallography Open Database"}, "ground_state": {"method": "r²SCAN", "program": "dft", "energy_above_hull_meV_per_atom": 7}, "notes_on_the_results": {"notes": ["By their coarse meshes of k-points, the list's energies can be several meV off.", "The polarisation is averaged over about 0.1 eV, and is negative since it favours the minority spin.", "The magnetic order is undecided, since the lowest states are too close to rank with confidence. One of them has opposed spins and no net moment, and the values are for another. DFT often gives a metal weak moments that the real one lacks, so this one's may not be real.", "This is the lowest state found from 26 collinear starts. The list's distances and energies, per magnetic atom, are from rougher runs with fewer k-points, on the structure relaxed from parallel spins. With the full k-points, and relaxed only where that promised a gain, the best other state lies within 0.1 meV per magnetic atom of it. The list leaves out further states, from +4.1 up. The atoms that count as magnetic here are 3/4 of the Co."]}}